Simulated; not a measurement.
{"formula": "AuGe13Si17P", "space_group": "P1", "property": "orbital make-up of the electronic states", "method": {"name": "r²SCAN, with Löwdin's projections of the states", "program": "our DFT code", "known_error": "In our tests on 61 crystals, our DFT code and VASP agreed within 0.05 eV on a centre and 1 point on a share nine times in ten, but another choice of orbitals often changes a share by 10 to 60% of itself, and typically moves a centre by 0.1 eV, or by 0.3 for an early metal's d and 0.7 for a metal's p."}, "notes": ["Our DFT code projects the states on free atoms' orbitals, made orthogonal by Löwdin's method, and our own script averages over energy, so counts and shares are approximate.", "A shell's centre is the mean energy of the middle 80% of its filled states, over all its element's atoms, and its marks are the means around their 10% and 90% points. Its count includes its share of the bonds, so a formally empty shell has one too.", "Energies are from the Fermi level, and states are counted down to −12 eV, or −17 for Ge 4s, Ge 4p, Si 3p and P 3p. A shell may have gaps between its marks, so its centre is a mean and needn't be a level. Weight in a distant band can pull a mark far out, and the centre too.", "Densities of states are of both spins, and are converged to about 5%, except beside narrow peaks and in dips. Those at the Fermi level are averaged over about 0.1 eV, so beside a steep edge they take in its tail.", "The rest of the states lies in shells that aren't named, such as most elements' outer s, or in no orbital, as between the atoms. Most metals' empty p shells aren't projected on, so their neighbours' counts and shares take in part of that weight.", "These states are calculated without spin–orbit coupling, which would split Au 5d."], "values": {"filled_shells": {"Au 5d": {"electrons_per_atom": 9.5, "centre_eV": -5.42, "lower_mark_eV": -6.9, "upper_mark_eV": -3.3}, "Ge 4s": {"electrons_per_atom": 1.3, "centre_eV": -9.48, "lower_mark_eV": -12.1, "upper_mark_eV": -5.0}, "Ge 4p": {"electrons_per_atom": 2.7, "centre_eV": -3.91, "lower_mark_eV": -9.1, "upper_mark_eV": -1.5}, "Si 3p": {"electrons_per_atom": 2.7, "centre_eV": -4.09, "lower_mark_eV": -9.1, "upper_mark_eV": -1.6}, "P 3p": {"electrons_per_atom": 3.7, "centre_eV": -4.38, "lower_mark_eV": -8.5, "upper_mark_eV": -1.2}}, "states_at_the_fermi_level_per_eV_per_atom": 0.11, "mean_states_per_eV_per_atom_in_ranges_from_the_fermi_level": {"−1.5 to 0 eV": 0.18, "−0.3 to 0 eV": 0.089, "0 to 0.3 eV": 0.17, "0 to 1.5 eV": 0.18}, "shares_at_the_fermi_level_percent": {"Si 3p": 49, "Ge 4p": 24, "Au 5d": 7, "Ge 4s": 4, "P 3p": 1, "the rest": 15}, "states_at_the_fermi_level_per_eV_per_atom_of_its_element": {"Au 5d": 0.23, "Ge 4s": 0.011, "Ge 4p": 0.063, "Si 3p": 0.098, "P 3p": 0.042}}, "structure": {"cell": {"a": 6.831, "b": 10.296, "c": 10.346, "alpha": 80.56, "beta": 83.83, "gamma": 70.84}, "sites": [["Au", "1a", 0.0034, 0.0049, -0.005], ["Ge", "1a", 0.3565, 0.8038, 0.344], ["Ge", "1a", 0.3635, 0.6721, 0.7182], ["Ge", "1a", 0.3692, 0.2925, 0.8546], ["Ge", "1a", 0.4917, 0.6893, 0.9284], ["Ge", "1a", 0.4893, 0.1863, 0.4257], ["Ge", "1a", 0.5046, 0.0543, 0.7997], ["Ge", "1a", 0.4922, 0.5622, 0.3017], ["Ge", "1a", 0.862, 0.3551, 0.6631], ["Ge", "1a", 0.8719, 0.6062, 0.9118], ["Ge", "1a", 0.8796, 0.9657, 0.793], ["Ge", "1a", 0.9882, 0.3609, 0.8744], ["Ge", "1a", 0.9936, 0.1164, 0.6134], ["Ge", "1a", 0.9911, 0.5029, 0.487], ["Si", "1a", 0.3542, 0.5514, 0.1014], ["Si", "1a", 0.3545, 0.1755, 0.2206], ["Si", "1a", 0.3652, 0.0419, 0.599], ["Si", "1a", 0.3649, 0.4213, 0.4762], ["Si", "1a", 0.4893, 0.434, 0.6765], ["Si", "1a", 0.4862, 0.3182, 0.0578], ["Si", "1a", 0.4931, 0.8148, 0.5462], ["Si", "1a", 0.4897, 0.9431, 0.1695], ["Si", "1a", 0.8508, 0.2307, 0.0569], ["Si", "1a", 0.8521, 0.87, 0.1596], ["Si", "1a", 0.8608, 0.7379, 0.5298], ["Si", "1a", 0.8637, 0.1113, 0.4085], ["Si", "1a", 0.8665, 0.4896, 0.2841], ["Si", "1a", 0.9814, 0.8818, 0.3591], ["Si", "1a", 0.9908, 0.7431, 0.729], ["Si", "1a", 0.9869, 0.6354, 0.1143], ["Si", "1a", 0.9865, 0.2574, 0.2429], ["P", "1a", 0.3767, 0.9224, 0.975]], "relaxed_in": "r²SCAN", "starting_structure": "a calculated one from the Open Quantum Materials Database"}, "ground_state": {"method": "r²SCAN", "program": "our DFT code", "energy_above_hull_meV_per_atom": 57, "magnetic_order": "none"}, "notes_on_the_results": {"notes": ["Within 1.5 eV of the Fermi level the density of states, per eV and atom and averaged over about 0.1 eV, is highest (0.42) at the upper end of that range. Within 1.5 eV of the Fermi level it is lowest (0.020) at +0.55 eV."]}, "run_times": {"this_property": ["Our DFT code, r²SCAN single point with density of states (32 atoms, 96 k-points, 490-point k-mesh for the density of states): 8.3 min on 16 vCPUs (AMD EPYC)."]}}